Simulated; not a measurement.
{"formula": "TaRuP", "space_group": "P-62m", "property": "band gap", "method": {"name": "HSE06, without phonons or spin–orbit coupling", "program": "dft", "known_error": "In our tests HSE06 closed several narrow gaps, of up to 0.3 eV, and an optical one of 0.75 eV. A zero can also be false where the real crystal has a lower symmetry."}, "notes": ["An atomic sphere holds only a third to three quarters of a 4d or 5d ion's spin."], "caution": "The crystal's structure or ground state is in some doubt; see the notes after the results.", "structure": {"cell": {"a": 6.235, "c": 3.756}, "sites": [["Ta", "3f", 0.4095, 0, 0], ["Ru", "3g", 0.7437, 0, 0.5], ["P", "1a", 0, 0, 0], ["P", "2d", "1/3", "2/3", 0.5]], "relaxed_in": "r²SCAN", "starting_structure": "a calculated one from the Open Quantum Materials Database"}, "values": {"band_gap_eV": 0.0, "sizes_of_the_largest_moments_within_atomic_spheres_μB": {"Ru": 0.18, "Ta": 0.1}}, "ground_state": {"method": "r²SCAN", "program": "dft", "energy_above_hull_meV_per_atom": 92, "band_gap_eV": 0.0, "band_gap_with_spin_orbit_eV": 0.0, "magnetic_order": "ferromagnetic", "kind_of_order_is_decided_in_this_method": false}, "notes_on_the_results": {"notes": ["Neither spin has a gap at the Fermi level in HSE06.", "The remaining notes are on the crystal's structure and ground state.", "The crystal lies 92 meV per atom above another structure of this formula, one from the Materials Project in space group Pnma.", "The magnetic order is undecided, since the lowest states are too close to rank with confidence. DFT often gives a metal weak moments that the real one lacks, so this one's may not be real."]}, "run_times": {"this_property": ["HSE06 single point with band energies (9 atoms, 175 k-points, bands at 11 k-points, spin-polarised): 1.9 min on 16 vCPUs (Intel Xeon)."]}}